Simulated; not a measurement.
{"formula": "Zr2TiSe4", "space_group": "C2/m", "property": "orbital make-up of the electronic states", "method": {"name": "r²SCAN, with Löwdin's projections of the states", "program": "our DFT code", "known_error": "In our tests on 61 crystals, our DFT code and VASP agreed within 0.05 eV on a centre and 1 point on a share nine times in ten, but another choice of orbitals often changes a share by 10 to 60% of itself, and typically moves a centre by 0.1 eV, or by 0.3 for an early metal's d and 0.7 for a metal's p."}, "notes": ["Our DFT code projects the states on free atoms' orbitals, made orthogonal by Löwdin's method, and our own script averages over energy, so counts and shares are approximate.", "A shell's centre is the mean energy of the middle 80% of its filled states, over all its element's atoms, and its marks are the means around their 10% and 90% points. Its count includes its share of the bonds, so a formally empty shell has one too.", "Energies are from the Fermi level, and states are counted down to −17 eV. A shell may have gaps between its marks, so its centre is a mean and needn't be a level. Weight in a distant band can pull a mark far out, and the centre too.", "Densities of states are of both spins, and are converged to about 5%, except beside narrow peaks and in dips. Those at the Fermi level are averaged over about 0.1 eV, so beside a steep edge they take in its tail.", "The rest of the states lies in shells that aren't named, such as most elements' outer s, or in no orbital, as between the atoms. Most metals' empty p shells aren't projected on, so their neighbours' counts and shares take in part of that weight.", "These states are calculated without spin–orbit coupling, which would split Se 4p.", "The remaining notes are on the crystal's structure and ground state.", "Without a U, r²SCAN can turn an insulating sulfide or selenide with moments into a metal, as r²SCAN did GaV₄S₈ in our tests, though most such metals had no gap in HSE06 either.", "r²SCAN can give a metal moments that are too large, or that the real one lacks, and can choose the wrong order."], "caution": "The crystal's structure or ground state is in some doubt; see the notes after the results.", "values": {"filled_shells": {"Zr 4d": {"electrons_per_atom": 3.0, "centre_eV": null, "lower_mark_eV": null, "upper_mark_eV": -0.4}, "Ti 3d": {"electrons_per_atom": 2.8, "centre_eV": -2.08, "lower_mark_eV": -6.2, "upper_mark_eV": -0.3}, "Se 4p": {"electrons_per_atom": 4.6, "centre_eV": -4.22, "lower_mark_eV": -5.8, "upper_mark_eV": -2.7}}, "states_at_the_fermi_level_per_eV_per_atom": 0.38, "mean_states_per_eV_per_atom_in_ranges_from_the_fermi_level": {"−1.5 to 0 eV": 0.38, "−0.3 to 0 eV": 0.45, "0 to 0.3 eV": 0.48, "0 to 1.5 eV": 0.69}, "shares_at_the_fermi_level_percent": {"Zr 4d": 59, "Ti 3d": 25, "Se 4p": 11, "the rest": 5}, "states_at_the_fermi_level_per_eV_per_atom_of_its_element": {"Zr 4d": 0.78, "Ti 3d": 0.68, "Se 4p": 0.074}}, "structure": {"cell": {"a": 14.251, "b": 3.711, "c": 6.543, "beta": 116.89}, "sites": [["Zr", "4i", 0.2537, 0, 0.2749], ["Ti", "2a", 0, 0, 0], ["Se", "4i", 0.1141, 0, 0.4454], ["Se", "4i", 0.3762, 0, 0.0401]], "relaxed_in": "r²SCAN", "starting_structure": "a calculated one from the Alexandria database"}, "ground_state": {"method": "r²SCAN", "program": "our DFT code", "energy_above_hull_meV_per_atom": 21, "magnetic_order": "antiferromagnetic", "kind_of_order_is_decided_in_this_method": false}, "notes_on_the_results": {"notes": ["Part of Zr 4d lies far down, among the s bands, which pull its lower mark down to −8.9 eV, and can pull its centre too, which comes out at −3.25 eV, so neither is given as a value.", "Within 1.5 eV of the Fermi level the density of states, per eV and atom and averaged over about 0.1 eV, is highest (0.84) at +0.95 eV. Unaveraged, it is under 0.002, as in a gap or a very light band, from about −1.63 to −1.28 eV.", "The remaining notes are on the crystal's structure and ground state.", "The magnetic order is undecided, since the lowest states are too close to rank with confidence."]}, "run_times": {"this_property": ["Our DFT code, r²SCAN single point with density of states (14 atoms, 180 k-points, 1,089-point k-mesh for the density of states, spin-polarised): 2.5 min on 16 vCPUs (AMD EPYC)."]}}